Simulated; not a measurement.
{"formula": "AgAuF3", "space_group": "P2_1/c", "property": "relaxed structure and formation energy", "method": {"name": "r²SCAN", "program": "dft", "known_error": "On oxides and halides in our tests, it missed measured formation enthalpies by 0.07 eV per atom and volumes by 1% on average. Its competing phases and elements may have used any of our builds. Put on one zero, their energies agreed within 0.13 meV per atom in nine of ten, but about one magnetic run in fifty ended in another state."}, "notes": ["The values with spin–orbit coupling rest on a further run, with no atom moved. All the others leave it out.", "The hull is built from a list of measured and predicted phases of these elements, in the same method. Most of those were relaxed by a learned potential and then loosely by DFT, which in a few left the potential's cell as it was.", "In our tests the cohesive energies of 22 transition metals missed by 0.4 eV per atom on average, and a compound carries its elements' errors in proportion.", "A label such as F1 counts that element's sites, in the structure's order.", "The formation energy is relative to fcc Ag, fcc Au and F₂ molecules.", "r²SCAN puts Cu's and Ag's filled d levels too high, so such a compound's gap is typically 1 to 2 eV too narrow, and can close."], "structure": {"cell": {"a": 6.719, "b": 3.324, "c": 13.888, "beta": 107.95}, "sites": [["Ag", "4e", 0.1261, 0.1409, 0.1464], ["Au", "4e", 0.3853, 0.1817, 0.4218], ["F", "4e", 0.1481, 0.2363, 0.4757], ["F", "4e", 0.1873, 0.0044, 0.7984], ["F", "4e", 0.3944, 0.6389, 0.1427]], "relaxed_in": "r²SCAN", "before_relaxation": {"source": "a calculated one from the Alexandria database", "space_group": "P2_1/c", "cell": {"a": 6.72, "b": 3.562, "c": 14.169, "beta": 108.42}, "sites": [["Ag", "4e", 0.1207, 0.1829, 0.1447], ["Au", "4e", 0.3891, 0.1884, 0.4228], ["F", "4e", 0.1409, 0.2348, 0.4716], ["F", "4e", 0.1905, 0.0072, 0.7996], ["F", "4e", 0.3789, 0.6617, 0.1367]]}}, "values": {"formation_energy_eV_per_atom": -1.147, "energy_above_hull_meV_per_atom": 39, "cohesive_energy_eV_per_atom": 2.93, "band_gap_eV": 1.02, "gap_is_direct": false, "least_direct_gap_eV": 1.12, "density_g_per_cm3": 8.14, "volume_Å3_per_atom": 14.75, "magnetic_order": "none", "formation_energy_with_spin_orbit_eV_per_atom": -1.157, "band_gap_with_spin_orbit_eV": 0.98, "least_direct_gap_with_spin_orbit_eV": 1.09, "dimensions_of_bonding": 3, "is_polar": false, "nearest_neighbours_Å": {"Au–F": 1.96, "Ag–F": 2.34}, "neighbours": {"Ag": "8 F (6 at 2.34 to 2.50 and 2 at 2.87 to 2.95 Å)", "Au": "3 F (1 at 1.96, 1 at 1.97 and 1 at 2.10 Å) and 1 Au at 2.55 Å [AuF₃, flat, with angles of 83, 92 and 175°]", "F1": "1 Au at 1.97 Å and 3 Ag (1 at 2.45, 1 at 2.48 and 1 at 2.87 Å)", "F2": "1 Au at 2.10 Å and 2 Ag at 2.34 and 2.50 Å", "F3": "1 Au at 1.96 Å and 2 Ag at 2.46 and 2.47 Å"}, "shortest_distances_of_other_pairs_Å": {"Ag–Ag": 3.32, "Ag–Au": 3.61}, "lowest_mixture_of_other_formulas": [{"formula": "AgAuF4", "space_group": "I4/mcm", "share_of_atoms": 0.8, "formation_energy_eV_per_atom": -1.29, "structure_is_from": "the Materials Project"}, {"formula": "AgF", "space_group": "P6_3/mmc", "share_of_atoms": 0.133, "formation_energy_eV_per_atom": -1.159, "structure_is_from": "our own calculations"}, {"formula": "Au", "share_of_atoms": 0.067}], "energy_above_that_mixture_meV_per_atom": 39}, "notes_on_the_results": {"notes": ["DFT reaches this structure both by itself and after a learned potential has taken the relaxation's first steps. No distortion of lower symmetry was looked for, except any that an order of spins or orbitals brings, so the crystal may be unstable against one.", "Through its 8 F, Ag shares faces with 2 Ag, edges with 4 Ag and 1 Au, and corners with 6 Au. Through its 3 F, Au shares an edge with 1 Ag, and corners with 6 Ag.", "The AgF in the mixture lies 20 meV per atom below a measured form, which is in space group Fm-3m (COD 9008598).", "Another structure of this formula, one built by analogy with a form of AgCuF₃, in space group R-3c, lies 187 meV per atom above the crystal.", "No lower state came from starting with parallel or opposed spins.", "The band gap is indirect, from a point near k = (0.11, 0.33, −0.11) to the zone-boundary point k = (0.5, 0, 0). The least direct gap lies at the zone-boundary point k = (0.5, 0, 0). Here k is in the reciprocal axes of the conventional cell."]}, "run_times": {"relaxation_and_ground_state": ["The learned potential PET-MAD, first guess at the structure, which DFT may not use (20 atoms): 15 s on 4 vCPUs (AMD EPYC).", "r²SCAN single point, 5 runs (20 atoms): from 8 s (24 k-points, light settings) to 27 s (30 k-points, spin-polarised) on 4 vCPUs (AMD EPYC), summing to 79 s.", "r²SCAN relaxation, 4 runs (20 atoms): from 8 s (30 k-points, 8 steps) to 18 s (72 k-points, 9 steps) on 16 vCPUs (AMD EPYC), summing to 48 s.", "r²SCAN single point with band energies, 2 runs (20 atoms, 36 k-points): 9 s (bands at 40 k-points) and 14 s (bands at 98 k-points) on 16 vCPUs (AMD EPYC).", "r²SCAN+SOC single point with band energies (20 atoms, 24 k-points, bands at 15 k-points): 20 s on 16 vCPUs (AMD EPYC).", "Together these used 31 vCPU-minutes."]}}